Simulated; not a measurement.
{"formula": "Rb2BiWO4(PO4)", "space_group": "Ibca", "property": "spin–orbit splittings at the band edges", "method": {"name": "r²SCAN with spin–orbit coupling", "program": "dft", "known_error": "In our tests on 11 semiconductors with no atom heavier than tellurium, r²SCAN's split-off energies were typically 5% under the measured ones (in Carrier and Wei, arXiv:cond-mat/0403409), while its gaps are usually too narrow, and its spin splittings have had only one test against measurement (Sakano et al., arXiv:1205.3005)."}, "notes": ["The bands, and so the gap, were made self-consistent with spin–orbit coupling, with no atom moved.", "The crystal has an inversion, which with time reversal keeps every level twofold, so no band's spins are split.", "Coordinates of k are in the reciprocal axes of the conventional cell.", "The remaining notes are on the crystal's structure and ground state.", "With spin–orbit coupling a gap in r²SCAN is usually too narrow, so it needn't be nearer the real one than the gap without."], "caution": "The crystal's structure or ground state is in some doubt; see the notes after the results.", "values": {"r²SCAN_gap_without_the_coupling_eV": 4.44, "r²SCAN_gap_with_the_coupling_eV": 3.9, "valence_top_at": "near k = (0.44, 0.02, 0)", "conduction_bottom_at": "Γ", "valence_spin_splitting_meV": 0, "valence_spin_splitting_coefficient_α_eV_Å": 0, "conduction_spin_splitting_meV": 0, "conduction_spin_splitting_coefficient_α_eV_Å": 0}, "structure": {"cell": {"a": 7.1, "b": 12.523, "c": 20.531}, "sites": [["Rb", "16f", 0.0342, 0.082, 0.1575], ["Bi", "8d", 0.25, 0.3319, 0], ["W", "8e", 0, 0.25, 0.3371], ["P", "8d", 0.25, 0.073, 0], ["O", "16f", 0.0618, 0.1392, 0.7881], ["O", "16f", 0.0813, 0.15, 0.0099], ["O", "16f", 0.2017, 0.2166, 0.3859], ["O", "16f", 0.2245, 0.0007, 0.5593]], "relaxed_in": "r²SCAN", "starting_structure": "a calculated one from the Materials Project"}, "ground_state": {"method": "r²SCAN", "program": "dft", "energy_above_hull_meV_per_atom": 0, "magnetic_order": "none"}, "notes_on_the_results": {"notes": ["Without the coupling, the conduction edge at Γ has three levels within 399 meV. With it, the second pair of levels there lies 323 meV higher than the first, and the third 724 meV higher. The closest fit to one threefold level has a split-off energy of 489 meV, with the reverse of the coupling's sign in p orbitals. That doesn't count as a value, since levels so far apart may be unrelated, and fit by chance.", "Without the coupling, the valence edge isn't a threefold level that lies clear of the other bands, so it gets no split-off energy.", "The remaining notes are on the crystal's structure and ground state.", "The ground state's band edges weren't searched for again with spin–orbit coupling, so its gap with that may be too wide.", "Without spin–orbit coupling, a wide gap in r²SCAN of an oxide of Bi is typically within about 10% of the measured edge of absorption."]}, "run_times": {"this_property": ["r²SCAN+SOC single point with band energies (52 atoms, 16 k-points, with a search for the band edges over many further k-points): 72 s on 16 vCPUs (AMD EPYC)."]}}